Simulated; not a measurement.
{"formula": "Li5PtO5", "space_group": "C2/m", "property": "relaxed structure and formation energy", "method": {"name": "r²SCAN", "program": "our DFT code", "known_error": "On oxides and halides in our tests, it missed measured formation enthalpies by 0.07 eV per atom and volumes by 1% on average. Its competing phases and elements may have used any of our builds. Put on one zero, their energies agreed within 0.13 meV per atom in nine of ten, but about one magnetic run in fifty ended in another state."}, "notes": ["A learned potential took the relaxation's first steps, and DFT finished it. No distortion of lower symmetry was looked for, except any that an order of spins or orbitals brings, so the crystal may be unstable against one.", "The values with spin–orbit coupling rest on a further run, with no atom moved and the spins started along c. All the others leave it out. In our tests on six compounds, our DFT code and VASP differed by 0.01 eV per atom on average in the coupling's effect on the formation energy.", "The hull is built from a list of measured and predicted phases of these elements, in the same method. Most of those were relaxed by a learned potential and then loosely by DFT, which in a few left the potential's cell as it was.", "In our tests the cohesive energies of 22 transition metals missed by 0.4 eV per atom on average, and a compound carries its elements' errors in proportion.", "The states at the Fermi level are averaged over about 0.1 eV.", "A label such as Li1 counts that element's sites, in the structure's order.", "The formation energy is relative to bcc Li, fcc Pt and O₂ molecules.", "Our list of phases has no other structure of this formula, so none was compared.", "Without a U, r²SCAN can turn an insulating oxide or halide with moments into a metal.", "The magnetic orders were compared without spin–orbit coupling, which is strong on Pt, and can change which is lowest.", "r²SCAN can give a metal moments that are too large, or that the real one lacks, and can choose the wrong order."], "values": {"formation_energy_eV_per_atom": -1.59, "energy_above_hull_meV_per_atom": 48, "cohesive_energy_eV_per_atom": 4.11, "band_gap_eV": 0.0, "states_at_fermi_level_per_eV_per_atom": 0.26, "unenhanced_sommerfeld_coefficient_mJ_per_K2_per_mol_of_atoms": 0.62, "density_g_per_cm3": 4.99, "volume_Å3_per_atom": 9.37, "magnetic_order": "ferromagnetic", "kind_of_order_is_decided_in_this_method": true, "net_moment_μB_per_formula_unit": 1.0, "formation_energy_with_spin_orbit_eV_per_atom": -1.611, "band_gap_with_spin_orbit_eV": 0.0, "states_at_fermi_level_with_spin_orbit_per_eV_per_atom": 0.26, "dimensions_of_bonding": 3, "is_polar": false, "nearest_neighbours_Å": {"Li–O": 1.93, "Pt–O": 1.93}, "neighbours": {"Li1": "4 O (2 at 1.97 and 2 at 2.07 Å) [LiO₄ square, angles 87 to 93°]", "Li2": "5 O (4 at 1.93 to 2.00 and 1 at 2.37 Å) [LiO₅ square pyramid]", "Li3": "5 O at 1.98 to 2.27 Å [LiO₅ square pyramid]", "Pt": "6 O (2 at 1.93, 2 at 1.99 and 2 at 2.00 Å) [PtO₆ octahedron]", "O1": "2 Pt at 1.93 Å (180° apart) and 4 Li (2 at 2.27 and 2 at 2.37 Å)", "O2": "5 Li at 1.93 to 1.99 Å and 1 Pt at 1.99 Å", "O3": "5 Li at 1.96 to 2.07 Å and 1 Pt at 2.00 Å"}, "shortest_distances_of_other_pairs_Å": {"Li–Li": 2.54, "Li–Pt": 2.8, "Pt–Pt": 3.87}, "lowest_mixture_of_other_formulas": [{"formula": "Li8PtO6", "space_group": "R-3", "share_of_atoms": 0.455, "formation_energy_eV_per_atom": -1.796, "structure_is_from": "the Materials Project"}, {"formula": "Li2PtO3", "space_group": "C2", "share_of_atoms": 0.364, "formation_energy_eV_per_atom": -1.495, "structure_is_from": "the Materials Project"}, {"formula": "Li2O2", "space_group": "P6_3/mmc", "share_of_atoms": 0.182, "formation_energy_eV_per_atom": -1.528, "structure_is_from": "the Materials Project"}], "energy_above_that_mixture_meV_per_atom": 48}, "structure": {"cell": {"a": 9.656, "b": 3.866, "c": 5.813, "beta": 108.24}, "sites": [["Li", "2a", 0, 0, 0], ["Li", "4i", 0.2896, 0, 0.1543], ["Li", "4i", 0.3052, 0, 0.6409], ["Pt", "2c", 0, 0, 0.5], ["O", "2d", 0, 0.5, 0.5], ["O", "4i", 0.1471, 0, 0.3241], ["O", "4i", 0.1549, 0, 0.8226]], "relaxed_in": "r²SCAN", "before_relaxation": {"source": "a calculated one from the Alexandria database", "space_group": "C2/m", "cell": {"a": 9.714, "b": 4.011, "c": 5.87, "beta": 108.55}, "sites": [["Li", "2a", 0, 0, 0], ["Li", "4i", 0.2947, 0, 0.1607], ["Li", "4i", 0.3104, 0, 0.6386], ["Pt", "2c", 0, 0, 0.5], ["O", "2d", 0, 0.5, 0.5], ["O", "4i", 0.1473, 0, 0.3239], ["O", "4i", 0.157, 0, 0.8225]]}}, "notes_on_the_results": {"notes": ["Through its 4 O, Li1 shares edges with 2 Li and 2 Pt, and corners with 12 Li (Li–O–Li 100 to 179°). Through its 5 O, Li2 shares edges with 6 Li and 2 Pt, and corners with 7 Li (Li–O–Li 99 to 180°) and 2 Pt. Through its 5 O, Li3 shares edges with 5 Li and 3 Pt, and corners with 9 Li (Li–O–Li 99 to 180°). Through its 6 O, Pt shares edges with 12 Li, and corners with 4 Li and 2 Pt (Pt–O–Pt 180°).", "The relaxed crystal is itself among the listed phases, one from Alexandria.", "Spin–orbit coupling takes its largest spin moment from 0.36 to 0.16 μB."]}, "run_times": {"relaxation_and_ground_state": ["The learned potential PET-MAD, first guess at the structure, which DFT may not use (11 atoms): 10 s on 4 vCPUs (AMD EPYC).", "Our DFT code, r²SCAN single point, 2 runs (11 atoms): 11 s (100 k-points, spin-polarised) and 11 s (288 k-points, light settings) on 4 vCPUs (Intel Xeon).", "Our DFT code, r²SCAN single point, 10 runs (spin-polarised): from 9 s (11 atoms, 288 k-points, light settings) to 59 s (44 atoms, 90 k-points, light settings) on 16 vCPUs (Intel Xeon), summing to 3.3 min.", "Our DFT code, r²SCAN relaxation (11 atoms, 392 k-points, spin-polarised, 7 steps): 22 s on 16 vCPUs (Intel Xeon).", "Our DFT code, r²SCAN single point with band energies, 2 runs (11 atoms, 972 k-points, spin-polarised): 23 s (bands at 596 k-points) and 35 s (bands at 32 k-points) on 16 vCPUs (Intel Xeon).", "Our DFT code, r²SCAN single point with density of states (11 atoms, 240 k-points, 1,920-point k-mesh for the density of states, spin-polarised): 12 s on 16 vCPUs (Intel Xeon).", "Our DFT code, r²SCAN+SOC single point with density of states (11 atoms, 240 k-points, 1,920-point k-mesh for the density of states): 47 s on 16 vCPUs (Intel Xeon).", "Together these used 92 vCPU-minutes."]}}